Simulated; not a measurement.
{"formula": "SrMnS2", "space_group": "Cmcm", "property": "orbital make-up of the electronic states", "method": {"name": "r²SCAN, with Löwdin's projections of the states", "program": "our DFT code", "known_error": "In our tests on 61 crystals, our DFT code and VASP agreed within 0.05 eV on a centre and 1 point on a share nine times in ten, but another choice of orbitals often changes a share by 10 to 60% of itself, and typically moves a centre by 0.1 eV, or by 0.3 for an early metal's d and 0.7 for a metal's p."}, "notes": ["Our DFT code projects the states on free atoms' orbitals, made orthogonal by Löwdin's method, and our own script averages over energy, so counts and shares are approximate.", "A shell's centre is the mean energy of the middle 80% of its filled states, over all its element's atoms, and its marks are the means around their 10% and 90% points. Its count includes its share of the bonds, so a formally empty shell has one too.", "Energies are from the valence-band top, and states are counted down to −12 eV, or −17 for S 3p. A shell may have gaps between its marks, so its centre is a mean and needn't be a level. Weight in a distant band can pull a mark far out, and the centre too.", "The shares of the highest filled and the lowest empty state are means over any states that are degenerate with them. Those within 0.3 eV can differ, since a flatter band nearby can outweigh that state.", "The rest of the states lies in shells that aren't named, such as most elements' outer s, or in no orbital, as between the atoms. Most metals' empty p shells aren't projected on, so their neighbours' counts and shares take in part of that weight.", "The empty d shell of Sr is projected on for the shares, and not for the counts.", "The d shell of Sr is wide enough to take in part of the neighbours' states, so its weight in the filled states can be too high.", "The remaining notes are on the crystal's structure and ground state.", "r²SCAN can choose the wrong magnetic order, or give one to a crystal that really has none."], "caution": "The crystal's structure or ground state is in some doubt; see the notes after the results.", "structure": {"cell": {"a": 3.976, "b": 13.455, "c": 6.965}, "sites": [["Sr", "4c", 0, 0.3839, 0.25], ["Mn", "4c", 0, 0.1199, 0.25], ["S", "4a", 0, 0, 0], ["S", "4c", 0, 0.7155, 0.25]], "relaxed_in": "r²SCAN", "starting_structure": "a calculated one from the Alexandria database"}, "values": {"filled_shells": {"Mn 3d": {"electrons_per_atom": 5.4, "centre_eV": -2.17, "lower_mark_eV": -3.7, "upper_mark_eV": -0.4}, "S 3p": {"electrons_per_atom": 5.3, "centre_eV": -2.37, "lower_mark_eV": -4.0, "upper_mark_eV": -0.6}}, "shares_within_0.3_eV_of_the_valence_band_top_percent": {"S 3p": 55, "Mn 3d": 40, "Sr 4d": 2, "the rest": 3}, "shares_within_0.3_eV_of_the_conduction_band_bottom_percent": {"Mn 3d": 45, "Sr 4d": 41, "S 3p": 3, "the rest": 12}, "shares_of_the_highest_filled_state_percent": {"S 3p": 65, "Mn 3d": 32, "the rest": 3}, "shares_of_the_lowest_empty_state_percent": {"Sr 4d": 52, "Mn 3d": 34, "S 3p": 1, "the rest": 13}}, "ground_state": {"method": "r²SCAN", "program": "our DFT code", "energy_above_hull_meV_per_atom": 32, "magnetic_order": "antiferromagnetic"}, "notes_on_the_results": {"notes": ["The remaining notes are on the crystal's structure and ground state.", "Without a U, the gap in r²SCAN of a compound with moments on an open d shell can be several times too narrow."]}, "run_times": {"this_property": ["Our DFT code, r²SCAN single point with density of states, 2 runs (16 atoms, 4×4×4 k-mesh, 576-point k-mesh for the density of states, spin-polarised): 61 to 92 s each on 16 vCPUs (Intel Xeon).", "Of these, the runs added for the analysis of the shells (methods run: r²SCAN) used 25 vCPU-minutes.", "Of these, the runs added for the analysis of the band edges (methods run: r²SCAN) used 16 vCPU-minutes.", "A calculation may also rest on runs that weren't added for it."]}}